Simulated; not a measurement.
{"material": "amorphous Si₀.₅Zr₀.₅O₁.₇₁N₀.₁₉ on 4H-SiC", "family": "amorphous insulators on GaN and silicon carbide", "design": {"channel": "4H-SiC", "host": "Zr", "guest": "Si", "share": 0.5, "nitrogen": 0.1}, "what": "one periodic stack of amorphous Si₀.₅Zr₀.₅O₁.₇₁N₀.₁₉ and 4H-SiC(0001), with two interfaces", "formula": "Zr18C120H24N8O72Si138", "method": "Quenched from the melt with the learned potential PET-MAD, and partly relaxed in r²SCAN with the channel's inner planes held. The barriers use this stack's line-up, HSE06 edges for the channel, and dielectric-dependent PBE0 edges for the vibrating glass. The channel is two mirrored halves, whose backs are capped with hydrogen and face each other across a gap.", "check_against_measurements": {"summary": "Barriers for holes were compared with 18 photoemission values from three groups, mostly of simple oxides on GaN. A change of insulator within one group's values was 0.63 eV off, against 1.03 eV for predicting no change, but among the metal oxides alone it was hardly better than predicting no change. Barriers for electrons failed the same check (1.6 eV off, no better than no change), and oxynitrides, the interface's own dipole and the other properties are unchecked.", "properties": {"barrier for holes": {"bar": "missed, with an error in a change of 0.63 eV, where 0.5 was allowed and predicting no change gives 1.03", "least_change_taken_as_resolved": "0.65 eV"}}, "failed": {"barrier for electrons": "an error in a change of 1.63 eV, against a bar of 0.50 and 1.60 for predicting no change"}}, "known_limit": "Against 12 measured cases on GaN and SiC, ten of this method's conduction edges were within about 0.8 eV, as often high as low. MgO's was about 3 eV too low, and that of an oxide of Al and Ti 1.5 eV too high. So a change in the barrier for electrons between insulators was no better than predicting none.", "caveats": ["By our own rule, a cell is partly crystallised if its cations' strongest Bragg peak is over half a perfect crystal's. Glassy ones have 0.15 to 0.4 of it, and some lie between.", "The hybrid's gaps of these glasses can miss those of real films by about 2 eV either way. Silica's is 9.9 eV against a measured 8.9 (Afanas'ev and Stesmans, 2000), and MgO's barriers on GaN are 2.3 eV for holes and 0.1 for electrons, against a measured 1.2 and 2.8 (Supardan and colleagues, 2019)."], "against_photoemission": "This very pair wasn't compared. In the check's SiO₂ on 4H-SiC, the insulator's conduction edge over the channel's valence edge is 0.13 eV above one group's measured value, and the barrier for holes is 0.88 eV above one group's measured value. Nitrogen moves the valence edge, and this design may miss by another amount.", "quench_ps": 13.8, "partly_crystallised": false, "strongest_bragg_peak_of_the_cations": 0.332, "barriers_ev": {"electrons": 0.639, "holes": 2.295}, "r2scan_gap_at_one_k_point_ev": 1.949, "largest_force_left_ev_angstrom": 0.095, "structure_from_learned_potential": {"lattice_angstrom": [[9.228, 5.328, 0.0], [-9.228, 5.328, 0.0], [0.0, 0.0, 45.141]], "sites_fractional": [["Si", 0.0005, 0.5043, 0.6066], ["Si", 0.1621, 0.8392, 0.6082], ["Si", 0.9923, 0.9967, 0.6086], ["Si", 0.1684, 0.3391, 0.6077], ["Si", 0.3313, 0.6743, 0.6072], ["Si", 0.3313, 0.1692, 0.6086], ["Si", 0.5062, 0.5194, 0.6105], ["Si", 0.6691, 0.8422, 0.6044], ["Si", 0.4993, 0.9996, 0.6062], ["Si", 0.6656, 0.3299, 0.6089], ["Si", 0.8298, 0.6629, 0.6049], ["Si", 0.8393, 0.1723, 0.6063], ["C", 0.1651, 0.6732, 0.5937], ["C", 0.3325, 0.0034, 0.5939], ["C", 0.1636, 0.1673, 0.5952], ["C", 0.3355, 0.507, 0.5949], ["C", 0.4982, 0.8348, 0.5919], ["C", 0.5008, 0.3415, 0.597], ["C", 0.668, 0.6728, 0.5927], ["C", 0.836, 0.0057, 0.592], ["C", 0.6667, 0.1667, 0.5936], ["C", 0.8302, 0.4958, 0.593], ["C", 0.9969, 0.8344, 0.593], ["C", 0.0037, 0.3395, 0.5925], ["Si", 0.1664, 0.668, 0.5515], ["Si", 0.3328, 0.0003, 0.5517], ["Si", 0.1655, 0.1664, 0.5522], ["Si", 0.3341, 0.5015, 0.552], ["Si", 0.4994, 0.8335, 0.5507], ["Si", 0.5002, 0.3354, 0.5527], ["Si", 0.6663, 0.6671, 0.551], ["Si", 0.8345, 0.0011, 0.5508], ["Si", 0.6666, 0.1667, 0.5515], ["Si", 0.8325, 0.4984, 0.5513], ["Si", 0.9998, 0.8339, 0.5513], ["Si", 0.0007, 0.3344, 0.5511], ["C", 0.1667, 0.5, 0.5375], ["C", 0.3333, 0.8333, 0.5375], ["C", 0.1667, 1.0, 0.5375], ["C", 0.3333, 0.3333, 0.5375], ["C", 0.5, 0.6667, 0.5375], ["C", 0.5, 0.1667, 0.5375], ["C", 0.6667, 0.5, 0.5375], ["C", 0.8333, 0.8333, 0.5375], ["C", 0.6667, 1.0, 0.5375], ["C", 0.8333, 0.3333, 0.5375], ["C", 0.0, 0.6667, 0.5375], ["C", 0.0, 0.1667, 0.5375], ["Si", 0.1667, 0.5, 0.4955], ["Si", 0.3333, 0.8333, 0.4955], ["Si", 0.1667, 1.0, 0.4955], ["Si", 0.3333, 0.3333, 0.4955], ["Si", 0.5, 0.6667, 0.4955], ["Si", 0.5, 0.1667, 0.4955], ["Si", 0.6667, 0.5, 0.4955], ["Si", 0.8333, 0.8333, 0.4955], ["Si", 0.6667, 1.0, 0.4955], ["Si", 0.8333, 0.3333, 0.4955], ["Si", 0.0, 0.6667, 0.4955], ["Si", 0.0, 0.1667, 0.4955], ["C", 0.1667, 0.6667, 0.4816], ["C", 0.3333, 0.0, 0.4816], ["C", 0.1667, 0.1667, 0.4816], ["C", 0.3333, 0.5, 0.4816], ["C", 0.5, 0.8333, 0.4816], ["C", 0.5, 0.3333, 0.4816], ["C", 0.6667, 0.6667, 0.4816], ["C", 0.8333, 0.0, 0.4816], ["C", 0.6667, 0.1667, 0.4816], ["C", 0.8333, 0.5, 0.4816], ["C", 0.0, 0.8333, 0.4816], ["C", 0.0, 0.3333, 0.4816], ["Si", 0.1667, 0.6667, 0.4397], ["Si", 0.3333, 0.0, 0.4397], ["Si", 0.1667, 0.1667, 0.4397], ["Si", 0.3333, 0.5, 0.4397], ["Si", 0.5, 0.8333, 0.4397], ["Si", 0.5, 0.3333, 0.4397], ["Si", 0.6667, 0.6667, 0.4397], ["Si", 0.8333, 0.0, 0.4397], ["Si", 0.6667, 0.1667, 0.4397], ["Si", 0.8333, 0.5, 0.4397], ["Si", 0.0, 0.8333, 0.4397], ["Si", 0.0, 0.3333, 0.4397], ["C", 1.0, 0.5, 0.4259], ["C", 0.1667, 0.8333, 0.4259], ["C", 0.0, 0.0, 0.4259], ["C", 0.1667, 0.3333, 0.4259], ["C", 0.3333, 0.6667, 0.4259], ["C", 0.3333, 0.1667, 0.4259], ["C", 0.5, 0.5, 0.4259], ["C", 0.6667, 0.8333, 0.4259], ["C", 0.5, 1.0, 0.4259], ["C", 0.6667, 0.3333, 0.4259], ["C", 0.8333, 0.6667, 0.4259], ["C", 0.8333, 0.1667, 0.4259], ["Si", 1.0, 0.5, 0.384], ["Si", 0.1667, 0.8333, 0.384], ["Si", 0.0, 0.0, 0.384], ["Si", 0.1667, 0.3333, 0.384], ["Si", 0.3333, 0.6667, 0.384], ["Si", 0.3333, 0.1667, 0.384], ["Si", 0.5, 0.5, 0.384], ["Si", 0.6667, 0.8333, 0.384], ["Si", 0.5, 1.0, 0.384], ["Si", 0.6667, 0.3333, 0.384], ["Si", 0.8333, 0.6667, 0.384], ["Si", 0.8333, 0.1667, 0.384], ["C", 0.1667, 0.6667, 0.37], ["C", 0.3333, 0.0, 0.37], ["C", 0.1667, 0.1667, 0.37], ["C", 0.3333, 0.5, 0.37], ["C", 0.5, 0.8333, 0.37], ["C", 0.5, 0.3333, 0.37], ["C", 0.6667, 0.6667, 0.37], ["C", 0.8333, 0.0, 0.37], ["C", 0.6667, 0.1667, 0.37], ["C", 0.8333, 0.5, 0.37], ["C", 0.0, 0.8333, 0.37], ["C", 0.0, 0.3333, 0.37], ["H", 0.1667, 0.6667, 0.3463], ["H", 0.3333, 0.0, 0.3463], ["H", 0.1667, 0.1667, 0.3463], ["H", 0.3333, 0.5, 0.3463], ["H", 0.5, 0.8333, 0.3463], ["H", 0.5, 0.3333, 0.3463], ["H", 0.6667, 0.6667, 0.3463], ["H", 0.8333, 0.0, 0.3463], ["H", 0.6667, 0.1667, 0.3463], ["H", 0.8333, 0.5, 0.3463], ["H", 0.0, 0.8333, 0.3463], ["H", 0.0, 0.3333, 0.3463], ["Si", 0.0041, 0.5039, 1.0], ["Si", 0.1695, 0.8346, 0.0009], ["Si", 0.0007, 0.0033, 0.0014], ["Si", 0.1688, 0.3334, 0.999], ["Si", 0.3328, 0.6673, 0.9997], ["Si", 0.3325, 0.1677, 0.0012], ["Si", 0.4998, 0.5034, 0.9995], ["Si", 0.6707, 0.8361, 0.9999], ["Si", 0.5056, 0.0009, 0.9956], ["Si", 0.6632, 0.3347, 0.9994], ["Si", 0.8336, 0.6703, 0.0003], ["Si", 0.8385, 0.1755, 0.0001], ["C", 0.1685, 0.6683, 0.015], ["C", 0.3382, 0.0014, 0.0129], ["C", 0.167, 0.169, 0.0145], ["C", 0.3333, 0.5012, 0.0132], ["C", 0.5011, 0.8343, 0.0122], ["C", 0.4993, 0.3365, 0.0142], ["C", 0.6669, 0.6678, 0.0143], ["C", 0.8343, 0.0051, 0.0143], ["C", 0.6669, 0.1687, 0.0125], ["C", 0.834, 0.5012, 0.0127], ["C", 0.0017, 0.8351, 0.014], ["C", 0.0057, 0.3388, 0.014], ["Si", 0.1671, 0.6668, 0.0561], ["Si", 0.3351, 0.0002, 0.0552], ["Si", 0.1664, 0.1673, 0.056], ["Si", 0.3332, 0.5001, 0.0554], ["Si", 0.4999, 0.8339, 0.0549], ["Si", 0.5, 0.3341, 0.0558], ["Si", 0.6665, 0.6667, 0.0558], ["Si", 0.8331, 0.0009, 0.0558], ["Si", 0.666, 0.1664, 0.0549], ["Si", 0.8332, 0.4999, 0.0553], ["Si", 0.0004, 0.8336, 0.0559], ["Si", 0.0014, 0.3345, 0.0557], ["C", 0.1667, 0.5, 0.0696], ["C", 0.3333, 0.8333, 0.0696], ["C", 0.1667, 1.0, 0.0696], ["C", 0.3333, 0.3333, 0.0696], ["C", 0.5, 0.6667, 0.0696], ["C", 0.5, 0.1667, 0.0696], ["C", 0.6667, 0.5, 0.0696], ["C", 0.8333, 0.8333, 0.0696], ["C", 0.6667, 1.0, 0.0696], ["C", 0.8333, 0.3333, 0.0696], ["C", 0.0, 0.6667, 0.0696], ["C", 0.0, 0.1667, 0.0696], ["Si", 0.1667, 0.5, 0.1116], ["Si", 0.3333, 0.8333, 0.1116], ["Si", 0.1667, 1.0, 0.1116], ["Si", 0.3333, 0.3333, 0.1116], ["Si", 0.5, 0.6667, 0.1116], ["Si", 0.5, 0.1667, 0.1116], ["Si", 0.6667, 0.5, 0.1116], ["Si", 0.8333, 0.8333, 0.1116], ["Si", 0.6667, 1.0, 0.1116], ["Si", 0.8333, 0.3333, 0.1116], ["Si", 0.0, 0.6667, 0.1116], ["Si", 0.0, 0.1667, 0.1116], ["C", 0.1667, 0.6667, 0.1255], ["C", 0.3333, 0.0, 0.1255], ["C", 0.1667, 0.1667, 0.1255], ["C", 0.3333, 0.5, 0.1255], ["C", 0.5, 0.8333, 0.1255], ["C", 0.5, 0.3333, 0.1255], ["C", 0.6667, 0.6667, 0.1255], ["C", 0.8333, 0.0, 0.1255], ["C", 0.6667, 0.1667, 0.1255], ["C", 0.8333, 0.5, 0.1255], ["C", 0.0, 0.8333, 0.1255], ["C", 0.0, 0.3333, 0.1255], ["Si", 0.1667, 0.6667, 0.1673], ["Si", 0.3333, 0.0, 0.1673], ["Si", 0.1667, 0.1667, 0.1673], ["Si", 0.3333, 0.5, 0.1673], ["Si", 0.5, 0.8333, 0.1673], ["Si", 0.5, 0.3333, 0.1673], ["Si", 0.6667, 0.6667, 0.1673], ["Si", 0.8333, 0.0, 0.1673], ["Si", 0.6667, 0.1667, 0.1673], ["Si", 0.8333, 0.5, 0.1673], ["Si", 0.0, 0.8333, 0.1673], ["Si", 0.0, 0.3333, 0.1673], ["C", 1.0, 0.5, 0.1812], ["C", 0.1667, 0.8333, 0.1812], ["C", 0.0, 0.0, 0.1812], ["C", 0.1667, 0.3333, 0.1812], ["C", 0.3333, 0.6667, 0.1812], ["C", 0.3333, 0.1667, 0.1812], ["C", 0.5, 0.5, 0.1812], ["C", 0.6667, 0.8333, 0.1812], ["C", 0.5, 1.0, 0.1812], ["C", 0.6667, 0.3333, 0.1812], ["C", 0.8333, 0.6667, 0.1812], ["C", 0.8333, 0.1667, 0.1812], ["Si", 1.0, 0.5, 0.2231], ["Si", 0.1667, 0.8333, 0.2231], ["Si", 0.0, 0.0, 0.2231], ["Si", 0.1667, 0.3333, 0.2231], ["Si", 0.3333, 0.6667, 0.2231], ["Si", 0.3333, 0.1667, 0.2231], ["Si", 0.5, 0.5, 0.2231], ["Si", 0.6667, 0.8333, 0.2231], ["Si", 0.5, 1.0, 0.2231], ["Si", 0.6667, 0.3333, 0.2231], ["Si", 0.8333, 0.6667, 0.2231], ["Si", 0.8333, 0.1667, 0.2231], ["C", 0.1667, 0.6667, 0.2371], ["C", 0.3333, 0.0, 0.2371], ["C", 0.1667, 0.1667, 0.2371], ["C", 0.3333, 0.5, 0.2371], ["C", 0.5, 0.8333, 0.2371], ["C", 0.5, 0.3333, 0.2371], ["C", 0.6667, 0.6667, 0.2371], ["C", 0.8333, 0.0, 0.2371], ["C", 0.6667, 0.1667, 0.2371], ["C", 0.8333, 0.5, 0.2371], ["C", 0.0, 0.8333, 0.2371], ["C", 0.0, 0.3333, 0.2371], ["H", 0.1667, 0.6667, 0.2608], ["H", 0.3333, 0.0, 0.2608], ["H", 0.1667, 0.1667, 0.2608], ["H", 0.3333, 0.5, 0.2608], ["H", 0.5, 0.8333, 0.2608], ["H", 0.5, 0.3333, 0.2608], ["H", 0.6667, 0.6667, 0.2608], ["H", 0.8333, 0.0, 0.2608], ["H", 0.6667, 0.1667, 0.2608], ["H", 0.8333, 0.5, 0.2608], ["H", 0.0, 0.8333, 0.2608], ["H", 0.0, 0.3333, 0.2608], ["O", 0.9307, 0.3785, 0.83], ["Zr", 0.452, 0.1533, 0.9339], ["O", 0.4906, 0.357, 0.9187], ["O", 0.5313, 0.5262, 0.7653], ["Zr", 0.6885, 0.5151, 0.9345], ["O", 0.6451, 0.3412, 0.9633], ["O", 0.4935, 0.5078, 0.9629], ["Si", 0.9875, 0.7637, 0.8205], ["O", 0.6703, 0.8639, 0.6401], ["O", 0.8127, 0.394, 0.6924], ["O", 0.1671, 0.5512, 0.7739], ["O", 0.6804, 0.1161, 0.6886], ["Si", 0.6542, 0.7069, 0.7673], ["O", 0.2916, 0.2981, 0.8824], ["Zr", 0.1137, 0.8166, 0.8908], ["N", 0.8038, 0.674, 0.8261], ["O", 0.2323, 0.5858, 0.8302], ["Si", 0.5661, 0.7298, 0.8924], ["O", 0.9473, 0.7968, 0.9107], ["O", 0.0056, 0.5035, 0.6429], ["O", 0.0258, 0.6502, 0.7999], ["O", 0.1734, 0.3286, 0.9619], ["Si", 0.1867, 0.6558, 0.8025], ["Zr", 0.9876, 0.2423, 0.9291], ["O", 0.7783, 0.0963, 0.8417], ["N", 0.6099, 0.1394, 0.9074], ["O", 0.3389, 0.142, 0.8034], ["Si", 0.9047, 0.4972, 0.7201], ["O", 0.6609, 0.3034, 0.6451], ["O", 0.0343, 0.0626, 0.7448], ["O", 0.3371, 0.6385, 0.7283], ["Si", 0.6594, 0.6965, 0.8302], ["O", 0.9915, 0.1804, 0.6975], ["O", 0.6709, 0.1478, 0.7807], ["O", 0.2655, 0.2134, 0.7092], ["N", 0.5187, 0.2651, 0.7577], ["Zr", 0.2905, 0.0467, 0.6815], ["O", 0.2759, 0.3384, 0.8125], ["O", 0.055, 0.4854, 0.7176], ["N", 0.5305, 0.8015, 0.6878], ["O", 0.144, 0.8492, 0.645], ["Si", 0.6158, 0.0027, 0.9263], ["O", 0.9959, 0.001, 0.9655], ["O", 0.1224, 0.0298, 0.8589], ["O", 0.8148, 0.737, 0.7594], ["O", 0.6449, 0.7772, 0.8602], ["O", 0.6858, 0.8379, 0.9645], ["Si", 0.1875, 0.5116, 0.741], ["Si", 0.5914, 0.6753, 0.6764], ["O", 0.6609, 0.6846, 0.914], ["Si", 0.1102, 0.1962, 0.7223], ["N", 0.8617, 0.1796, 0.644], ["Si", 0.4845, 0.7964, 0.7258], ["Zr", 0.2853, 0.4529, 0.8506], ["O", 0.1711, 0.3544, 0.6442], ["O", 0.5263, 0.5738, 0.6461], ["O", 0.0265, 0.5256, 0.9632], ["Zr", 0.0133, 0.3509, 0.6669], ["Zr", 0.9516, 0.7848, 0.6693], ["O", 0.4114, 0.5789, 0.8888], ["Si", 0.4206, 0.8401, 0.6649], ["Si", 0.1698, 0.6718, 0.9496], ["N", 0.5177, 0.0093, 0.9571], ["Zr", 0.0149, 0.866, 0.7436], ["O", 0.2227, 0.9381, 0.7491], ["Si", 0.6846, 0.3044, 0.7714], ["Si", 0.7348, 0.2934, 0.8925], ["O", 0.3212, 0.1536, 0.6448], ["Zr", 0.8363, 0.4961, 0.8382], ["Zr", 0.7809, 0.005, 0.6727], ["O", 0.3109, 0.8251, 0.7981], ["O", 0.822, 0.642, 0.6407], ["O", 0.3345, 0.8868, 0.6879], ["O", 0.7672, 0.7892, 0.6843], ["O", 0.0554, 0.9103, 0.8008], ["O", 0.8203, 0.4152, 0.7503], ["O", 0.9535, 0.1019, 0.7976], ["O", 0.9641, 0.9681, 0.6451], ["O", 0.3288, 0.1649, 0.9655], ["Zr", 0.13, 0.1182, 0.818], ["O", 0.8851, 0.28, 0.886], ["O", 0.8238, 0.674, 0.9638], ["Zr", 0.3922, 0.0048, 0.7727], ["O", 0.3083, 0.6579, 0.9627], ["O", 0.5147, 0.2363, 0.6948], ["O", 0.8645, 0.2102, 0.9649], ["O", 0.0736, 0.2575, 0.85], ["O", 0.171, 0.8136, 0.9647], ["O", 0.1568, 0.4118, 0.9109], ["Zr", 0.468, 0.3654, 0.7238], ["Zr", 0.8512, 0.8821, 0.9354], ["N", 0.0346, 0.7134, 0.853], ["O", 0.2684, 0.0475, 0.9043], ["O", 0.5133, 0.5291, 0.8319], ["O", 0.1857, 0.3569, 0.7389], ["O", 0.6872, 0.3379, 0.862], ["O", 0.0532, 0.1076, 0.9109], ["O", 0.7853, 0.0311, 0.9222], ["O", 0.7978, 0.4439, 0.9114], ["O", 0.3327, 0.6986, 0.6437], ["O", 0.6872, 0.3912, 0.8021], ["Si", 0.918, 0.2507, 0.8509], ["O", 0.5468, 0.5454, 0.7011], ["Zr", 0.4724, 0.3622, 0.7986], ["Zr", 0.7504, 0.0227, 0.8011], ["Zr", 0.3409, 0.4308, 0.9264], ["O", 0.6183, 0.7911, 0.7417], ["O", 0.5316, 0.8461, 0.908], ["O", 0.4734, 0.9237, 0.7423], ["O", 0.1718, 0.6958, 0.9148], ["Si", 0.6632, 0.2528, 0.679], ["N", 0.6512, 0.7925, 0.7999], ["Si", 0.1838, 0.1276, 0.8889], ["O", 0.4918, 0.9832, 0.6428], ["O", 0.9452, 0.6633, 0.7136], ["O", 0.0863, 0.94, 0.6991]]}, "structure_after_r2scan": {"lattice_angstrom": [[9.228, 5.328, 0.0], [-9.228, 5.328, 0.0], [0.0, 0.0, 45.141]], "sites_fractional": [["Si", 1.0, 0.5003, 0.6068], ["Si", 0.1622, 0.836, 0.6078], ["Si", 0.9913, 0.9926, 0.6085], ["Si", 0.1687, 0.336, 0.6076], ["Si", 0.3311, 0.6702, 0.6068], ["Si", 0.3307, 0.1659, 0.6087], ["Si", 0.5058, 0.5151, 0.6102], ["Si", 0.6677, 0.8393, 0.6044], ["Si", 0.4971, 0.9954, 0.6063], ["Si", 0.6651, 0.3262, 0.6089], ["Si", 0.8289, 0.6589, 0.6047], ["Si", 0.839, 0.1685, 0.6065], ["C", 0.1647, 0.6698, 0.5937], ["C", 0.3321, 0.0009, 0.5937], ["C", 0.163, 0.1642, 0.5952], ["C", 0.3354, 0.5036, 0.5946], ["C", 0.4972, 0.8319, 0.5918], ["C", 0.5006, 0.3384, 0.5971], ["C", 0.6677, 0.6702, 0.5926], ["C", 0.8352, 0.0023, 0.5919], ["C", 0.6657, 0.163, 0.5938], ["C", 0.8298, 0.4924, 0.5929], ["C", 0.9964, 0.8308, 0.5929], ["C", 0.0033, 0.3363, 0.5925], ["Si", 0.1661, 0.6674, 0.5515], ["Si", 0.3327, 0.9998, 0.5516], ["Si", 0.1653, 0.1657, 0.5522], ["Si", 0.3341, 0.5007, 0.5519], ["Si", 0.4992, 0.8329, 0.5507], ["Si", 0.5002, 0.3348, 0.5527], ["Si", 0.6663, 0.6668, 0.551], ["Si", 0.8343, 0.0007, 0.5508], ["Si", 0.6666, 0.1659, 0.5516], ["Si", 0.8325, 0.4976, 0.5512], ["Si", 0.9996, 0.8332, 0.5513], ["Si", 0.0006, 0.3337, 0.5512], ["C", 0.1667, 0.5, 0.5375], ["C", 0.3333, 0.8333, 0.5375], ["C", 0.1667, 1.0, 0.5375], ["C", 0.3333, 0.3333, 0.5375], ["C", 0.5, 0.6667, 0.5375], ["C", 0.5, 0.1667, 0.5375], ["C", 0.6667, 0.5, 0.5375], ["C", 0.8333, 0.8333, 0.5375], ["C", 0.6667, 1.0, 0.5375], ["C", 0.8333, 0.3333, 0.5375], ["C", 0.0, 0.6667, 0.5375], ["C", 0.0, 0.1667, 0.5375], ["Si", 0.1667, 0.5, 0.4955], ["Si", 0.3333, 0.8333, 0.4955], ["Si", 0.1667, 1.0, 0.4955], ["Si", 0.3333, 0.3333, 0.4955], ["Si", 0.5, 0.6667, 0.4955], ["Si", 0.5, 0.1667, 0.4955], ["Si", 0.6667, 0.5, 0.4955], ["Si", 0.8333, 0.8333, 0.4955], ["Si", 0.6667, 1.0, 0.4955], ["Si", 0.8333, 0.3333, 0.4955], ["Si", 0.0, 0.6667, 0.4955], ["Si", 0.0, 0.1667, 0.4955], ["C", 0.1667, 0.6667, 0.4816], ["C", 0.3333, 0.0, 0.4816], ["C", 0.1667, 0.1667, 0.4816], ["C", 0.3333, 0.5, 0.4816], ["C", 0.5, 0.8333, 0.4816], ["C", 0.5, 0.3333, 0.4816], ["C", 0.6667, 0.6667, 0.4816], ["C", 0.8333, 0.0, 0.4816], ["C", 0.6667, 0.1667, 0.4816], ["C", 0.8333, 0.5, 0.4816], ["C", 0.0, 0.8333, 0.4816], ["C", 0.0, 0.3333, 0.4816], ["Si", 0.1667, 0.6667, 0.4397], ["Si", 0.3333, 0.0, 0.4397], ["Si", 0.1667, 0.1667, 0.4397], ["Si", 0.3333, 0.5, 0.4397], ["Si", 0.5, 0.8333, 0.4397], ["Si", 0.5, 0.3333, 0.4397], ["Si", 0.6667, 0.6667, 0.4397], ["Si", 0.8333, 0.0, 0.4397], ["Si", 0.6667, 0.1667, 0.4397], ["Si", 0.8333, 0.5, 0.4397], ["Si", 0.0, 0.8333, 0.4397], ["Si", 0.0, 0.3333, 0.4397], ["C", 1.0, 0.5, 0.4259], ["C", 0.1667, 0.8333, 0.4259], ["C", 0.0, 0.0, 0.4259], ["C", 0.1667, 0.3333, 0.4259], ["C", 0.3333, 0.6667, 0.4259], ["C", 0.3333, 0.1667, 0.4259], ["C", 0.5, 0.5, 0.4259], ["C", 0.6667, 0.8333, 0.4259], ["C", 0.5, 1.0, 0.4259], ["C", 0.6667, 0.3333, 0.4259], ["C", 0.8333, 0.6667, 0.4259], ["C", 0.8333, 0.1667, 0.4259], ["Si", 1.0, 0.5, 0.384], ["Si", 0.1667, 0.8333, 0.384], ["Si", 0.0, 0.0, 0.384], ["Si", 0.1667, 0.3333, 0.384], ["Si", 0.3333, 0.6667, 0.384], ["Si", 0.3333, 0.1667, 0.384], ["Si", 0.5, 0.5, 0.384], ["Si", 0.6667, 0.8333, 0.384], ["Si", 0.5, 1.0, 0.384], ["Si", 0.6667, 0.3333, 0.384], ["Si", 0.8333, 0.6667, 0.384], ["Si", 0.8333, 0.1667, 0.384], ["C", 0.1667, 0.6667, 0.37], ["C", 0.3333, 0.0, 0.37], ["C", 0.1667, 0.1667, 0.37], ["C", 0.3333, 0.5, 0.37], ["C", 0.5, 0.8333, 0.37], ["C", 0.5, 0.3333, 0.37], ["C", 0.6667, 0.6667, 0.37], ["C", 0.8333, 0.0, 0.37], ["C", 0.6667, 0.1667, 0.37], ["C", 0.8333, 0.5, 0.37], ["C", 0.0, 0.8333, 0.37], ["C", 0.0, 0.3333, 0.37], ["H", 0.1667, 0.6667, 0.3463], ["H", 0.3333, 0.0, 0.3463], ["H", 0.1667, 0.1667, 0.3463], ["H", 0.3333, 0.5, 0.3463], ["H", 0.5, 0.8333, 0.3463], ["H", 0.5, 0.3333, 0.3463], ["H", 0.6667, 0.6667, 0.3463], ["H", 0.8333, 0.0, 0.3463], ["H", 0.6667, 0.1667, 0.3463], ["H", 0.8333, 0.5, 0.3463], ["H", 0.0, 0.8333, 0.3463], ["H", 0.0, 0.3333, 0.3463], ["Si", 0.0029, 0.502, 0.0003], ["Si", 0.1684, 0.8325, 0.0007], ["Si", 0.9993, 0.0018, 0.0013], ["Si", 0.1681, 0.3314, 0.9992], ["Si", 0.3319, 0.6652, 1.0], ["Si", 0.3319, 0.1657, 0.0009], ["Si", 0.4991, 0.5007, 0.9996], ["Si", 0.6693, 0.8331, 0.9999], ["Si", 0.5048, 0.9972, 0.9962], ["Si", 0.6627, 0.3315, 0.9998], ["Si", 0.8321, 0.6675, 0.0005], ["Si", 0.8374, 0.173, 0.9999], ["C", 0.1676, 0.6669, 0.0151], ["C", 0.3371, 0.9995, 0.0127], ["C", 0.1665, 0.1668, 0.0143], ["C", 0.3327, 0.4993, 0.0131], ["C", 0.5004, 0.8316, 0.0125], ["C", 0.4987, 0.3341, 0.0141], ["C", 0.666, 0.6655, 0.0143], ["C", 0.8331, 0.003, 0.0142], ["C", 0.6665, 0.1663, 0.0127], ["C", 0.8331, 0.4992, 0.0128], ["C", 0.0009, 0.8337, 0.0136], ["C", 0.0046, 0.3367, 0.0138], ["Si", 0.1669, 0.6665, 0.0562], ["Si", 0.3348, 0.9997, 0.0551], ["Si", 0.1664, 0.1669, 0.0559], ["Si", 0.333, 0.4997, 0.0554], ["Si", 0.5, 0.8333, 0.055], ["Si", 0.4998, 0.3336, 0.0557], ["Si", 0.6661, 0.6661, 0.0558], ["Si", 0.8329, 0.0007, 0.0557], ["Si", 0.666, 0.1659, 0.055], ["Si", 0.8331, 0.4995, 0.0554], ["Si", 0.0, 0.8332, 0.0557], ["Si", 0.0012, 0.334, 0.0556], ["C", 0.1667, 0.5, 0.0696], ["C", 0.3333, 0.8333, 0.0696], ["C", 0.1667, 1.0, 0.0696], ["C", 0.3333, 0.3333, 0.0696], ["C", 0.5, 0.6667, 0.0696], ["C", 0.5, 0.1667, 0.0696], ["C", 0.6667, 0.5, 0.0696], ["C", 0.8333, 0.8333, 0.0696], ["C", 0.6667, 1.0, 0.0696], ["C", 0.8333, 0.3333, 0.0696], ["C", 0.0, 0.6667, 0.0696], ["C", 0.0, 0.1667, 0.0696], ["Si", 0.1667, 0.5, 0.1116], ["Si", 0.3333, 0.8333, 0.1116], ["Si", 0.1667, 1.0, 0.1116], ["Si", 0.3333, 0.3333, 0.1116], ["Si", 0.5, 0.6667, 0.1116], ["Si", 0.5, 0.1667, 0.1116], ["Si", 0.6667, 0.5, 0.1116], ["Si", 0.8333, 0.8333, 0.1116], ["Si", 0.6667, 1.0, 0.1116], ["Si", 0.8333, 0.3333, 0.1116], ["Si", 0.0, 0.6667, 0.1116], ["Si", 0.0, 0.1667, 0.1116], ["C", 0.1667, 0.6667, 0.1255], ["C", 0.3333, 0.0, 0.1255], ["C", 0.1667, 0.1667, 0.1255], ["C", 0.3333, 0.5, 0.1255], ["C", 0.5, 0.8333, 0.1255], ["C", 0.5, 0.3333, 0.1255], ["C", 0.6667, 0.6667, 0.1255], ["C", 0.8333, 0.0, 0.1255], ["C", 0.6667, 0.1667, 0.1255], ["C", 0.8333, 0.5, 0.1255], ["C", 0.0, 0.8333, 0.1255], ["C", 0.0, 0.3333, 0.1255], ["Si", 0.1667, 0.6667, 0.1673], ["Si", 0.3333, 0.0, 0.1673], ["Si", 0.1667, 0.1667, 0.1673], ["Si", 0.3333, 0.5, 0.1673], ["Si", 0.5, 0.8333, 0.1673], ["Si", 0.5, 0.3333, 0.1673], ["Si", 0.6667, 0.6667, 0.1673], ["Si", 0.8333, 0.0, 0.1673], ["Si", 0.6667, 0.1667, 0.1673], ["Si", 0.8333, 0.5, 0.1673], ["Si", 0.0, 0.8333, 0.1673], ["Si", 0.0, 0.3333, 0.1673], ["C", 1.0, 0.5, 0.1812], ["C", 0.1667, 0.8333, 0.1812], ["C", 0.0, 0.0, 0.1812], ["C", 0.1667, 0.3333, 0.1812], ["C", 0.3333, 0.6667, 0.1812], ["C", 0.3333, 0.1667, 0.1812], ["C", 0.5, 0.5, 0.1812], ["C", 0.6667, 0.8333, 0.1812], ["C", 0.5, 1.0, 0.1812], ["C", 0.6667, 0.3333, 0.1812], ["C", 0.8333, 0.6667, 0.1812], ["C", 0.8333, 0.1667, 0.1812], ["Si", 1.0, 0.5, 0.2231], ["Si", 0.1667, 0.8333, 0.2231], ["Si", 0.0, 0.0, 0.2231], ["Si", 0.1667, 0.3333, 0.2231], ["Si", 0.3333, 0.6667, 0.2231], ["Si", 0.3333, 0.1667, 0.2231], ["Si", 0.5, 0.5, 0.2231], ["Si", 0.6667, 0.8333, 0.2231], ["Si", 0.5, 1.0, 0.2231], ["Si", 0.6667, 0.3333, 0.2231], ["Si", 0.8333, 0.6667, 0.2231], ["Si", 0.8333, 0.1667, 0.2231], ["C", 0.1667, 0.6667, 0.2371], ["C", 0.3333, 0.0, 0.2371], ["C", 0.1667, 0.1667, 0.2371], ["C", 0.3333, 0.5, 0.2371], ["C", 0.5, 0.8333, 0.2371], ["C", 0.5, 0.3333, 0.2371], ["C", 0.6667, 0.6667, 0.2371], ["C", 0.8333, 0.0, 0.2371], ["C", 0.6667, 0.1667, 0.2371], ["C", 0.8333, 0.5, 0.2371], ["C", 0.0, 0.8333, 0.2371], ["C", 0.0, 0.3333, 0.2371], ["H", 0.1667, 0.6667, 0.2608], ["H", 0.3333, 0.0, 0.2608], ["H", 0.1667, 0.1667, 0.2608], ["H", 0.3333, 0.5, 0.2608], ["H", 0.5, 0.8333, 0.2608], ["H", 0.5, 0.3333, 0.2608], ["H", 0.6667, 0.6667, 0.2608], ["H", 0.8333, 0.0, 0.2608], ["H", 0.6667, 0.1667, 0.2608], ["H", 0.8333, 0.5, 0.2608], ["H", 0.0, 0.8333, 0.2608], ["H", 0.0, 0.3333, 0.2608], ["O", 0.9204, 0.3509, 0.8293], ["Zr", 0.4504, 0.1404, 0.9344], ["O", 0.4929, 0.3468, 0.9185], ["O", 0.5266, 0.5035, 0.7653], ["Zr", 0.69, 0.5047, 0.9348], ["O", 0.6459, 0.3337, 0.9634], ["O", 0.4927, 0.4999, 0.9628], ["Si", 0.9799, 0.7395, 0.8203], ["O", 0.6674, 0.8637, 0.6399], ["O", 0.8104, 0.3779, 0.6923], ["O", 0.164, 0.5294, 0.7744], ["O", 0.6764, 0.1006, 0.6873], ["Si", 0.647, 0.6841, 0.7674], ["O", 0.2909, 0.2758, 0.8816], ["Zr", 0.108, 0.7989, 0.8904], ["N", 0.7956, 0.6486, 0.825], ["O", 0.2241, 0.5613, 0.8309], ["Si", 0.5639, 0.715, 0.8926], ["O", 0.9435, 0.7783, 0.9111], ["O", 0.0045, 0.4957, 0.6431], ["O", 0.0216, 0.6278, 0.8001], ["O", 0.1723, 0.3239, 0.962], ["Si", 0.182, 0.6333, 0.8031], ["Zr", 0.9877, 0.2242, 0.9299], ["O", 0.7709, 0.0718, 0.8428], ["N", 0.6095, 0.1269, 0.9082], ["O", 0.3305, 0.1191, 0.8027], ["Si", 0.8988, 0.4785, 0.7206], ["O", 0.6608, 0.2968, 0.645], ["O", 0.0315, 0.0449, 0.7443], ["O", 0.3288, 0.6177, 0.7274], ["Si", 0.6522, 0.6719, 0.8303], ["O", 0.9925, 0.1678, 0.6969], ["O", 0.665, 0.1262, 0.7809], ["O", 0.2629, 0.1952, 0.709], ["N", 0.5105, 0.2405, 0.7575], ["Zr", 0.2871, 0.0291, 0.6799], ["O", 0.269, 0.3142, 0.8136], ["O", 0.0484, 0.4658, 0.7186], ["N", 0.5246, 0.7838, 0.6879], ["O", 0.1454, 0.8466, 0.6447], ["Si", 0.6148, 0.9895, 0.9271], ["O", 0.9924, 0.0026, 0.9651], ["O", 0.1189, 0.0068, 0.859], ["O", 0.8083, 0.7164, 0.7591], ["O", 0.6405, 0.7559, 0.86], ["O", 0.6825, 0.8319, 0.9643], ["Si", 0.1827, 0.4913, 0.7414], ["Si", 0.5872, 0.6598, 0.6772], ["O", 0.6608, 0.6737, 0.9143], ["Si", 0.1083, 0.1787, 0.7218], ["N", 0.8647, 0.1745, 0.6441], ["Si", 0.4776, 0.7756, 0.7257], ["Zr", 0.2773, 0.4292, 0.8524], ["O", 0.1732, 0.3513, 0.6441], ["O", 0.5266, 0.5678, 0.6459], ["O", 0.024, 0.5234, 0.9636], ["Zr", 0.0153, 0.3448, 0.667], ["Zr", 0.9485, 0.7747, 0.669], ["O", 0.4097, 0.5623, 0.8895], ["Si", 0.4202, 0.8289, 0.6649], ["Si", 0.1681, 0.6675, 0.9502], ["N", 0.516, 0.0002, 0.9576], ["Zr", 0.0086, 0.8462, 0.7437], ["O", 0.2127, 0.9071, 0.75], ["Si", 0.6758, 0.281, 0.7716], ["Si", 0.7335, 0.2799, 0.8932], ["O", 0.3202, 0.149, 0.6448], ["Zr", 0.8302, 0.4719, 0.8383], ["Zr", 0.7843, 0.997, 0.6722], ["O", 0.308, 0.8024, 0.7988], ["O", 0.8204, 0.6339, 0.6404], ["O", 0.3308, 0.8703, 0.6882], ["O", 0.7634, 0.7756, 0.6839], ["O", 0.0483, 0.8873, 0.8009], ["O", 0.812, 0.3943, 0.7505], ["O", 0.9419, 0.0729, 0.7982], ["O", 0.9602, 0.9587, 0.6449], ["O", 0.3289, 0.1638, 0.9649], ["Zr", 0.122, 0.0947, 0.8183], ["O", 0.8825, 0.2658, 0.886], ["O", 0.8217, 0.6695, 0.9639], ["Zr", 0.3843, 0.9812, 0.7731], ["O", 0.307, 0.6558, 0.9631], ["O", 0.5127, 0.2208, 0.6941], ["O", 0.8609, 0.2038, 0.9644], ["O", 0.0649, 0.2324, 0.8502], ["O", 0.1704, 0.8113, 0.9644], ["O", 0.156, 0.3869, 0.9088], ["Zr", 0.4656, 0.3455, 0.7235], ["Zr", 0.8498, 0.8689, 0.936], ["N", 0.0237, 0.6899, 0.853], ["O", 0.2656, 0.0295, 0.9047], ["O", 0.5054, 0.5056, 0.8324], ["O", 0.1827, 0.3379, 0.7389], ["O", 0.6804, 0.3193, 0.8625], ["O", 0.0491, 0.0872, 0.9103], ["O", 0.785, 0.0183, 0.9222], ["O", 0.7981, 0.4327, 0.9111], ["O", 0.3326, 0.69, 0.6432], ["O", 0.678, 0.3663, 0.8024], ["Si", 0.9108, 0.2278, 0.8514], ["O", 0.5435, 0.5274, 0.7008], ["Zr", 0.4644, 0.3406, 0.7991], ["Zr", 0.7397, 0.998, 0.8023], ["Zr", 0.3407, 0.4144, 0.9271], ["O", 0.6083, 0.765, 0.7415], ["O", 0.5321, 0.8348, 0.9076], ["O", 0.468, 0.9028, 0.7425], ["O", 0.1695, 0.6834, 0.915], ["Si", 0.6613, 0.2395, 0.6782], ["N", 0.6424, 0.7668, 0.8], ["Si", 0.1809, 0.1071, 0.8889], ["O", 0.4823, 0.9741, 0.643], ["O", 0.9393, 0.6443, 0.7141], ["O", 0.0853, 0.9231, 0.699]]}, "definitions": "The barrier for holes is the channel's valence edge less the insulator's, and that for electrons is the insulator's conduction edge less the channel's. By our own rule, the glass's valence edge passes over one filled level for every 20 anions, which in oxides usually puts it 0.2 to 0.7 eV under the highest, and with nitrogen can put it further. Its conduction edge passes over up to as many empty levels that are spread over fewer than ten atoms.", "run_times": ["r²SCAN and HSE06 on the channel's crystal (8 atoms): 8 s on 16 vCPUs (Intel Xeon).", "melt, quench and vibrations of the glass with PET-MAD, 6 runs (110 atoms): 989 to 2,189 s each on 4 vCPUs (AMD EPYC, Intel Xeon).", "r²SCAN relaxation of the glass in the DFT code, 6 runs (110 atoms): 156 to 483 s each on 16 vCPUs (AMD EPYC).", "levels of the glass in the DFT code, once with HSE06 and twice with dielectric-dependent PBE0, 6 runs (110 atoms): 229 to 581 s each on 16 vCPUs (AMD EPYC, Intel Xeon).", "melt and quench of the insulator on the channel with PET-MAD, 10 runs (284 atoms): 714 to 1,800 s each on 16 vCPUs (AMD EPYC, Intel Xeon).", "r²SCAN relaxation of the stack in the DFT code, 10 runs (380 atoms): 240 to 315 s each on 16 vCPUs (AMD EPYC)."]}